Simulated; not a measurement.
{"material": "amorphous Hf₈₇Zr₁₃ oxide", "nominal_atomic_percent": {"Hf": 29.0, "O": 66.67, "Zr": 4.33}, "how_its_cells_were_made": "The learned potential PET-MAD-S 1.6 cooled 6 melts of about 100 atoms (starting temperature 4300 to 4500 K) at 95 to 290 K/ps, with its pressure corrected to DFT's, to 45% of their starting temperature, and then to 300 K in a few ps. VASP, in r²SCAN+rVV10 without spin, then relaxed each glass's atoms and volume at 0 K. Springs kept the hot anions from pairing. So fast a quench leaves more disorder than a real glass has, and the composition may really crystallise or unmix.", "cell": "Number 3 of 6. One cell's values scatter about the glass's.", "atoms_in_the_cell": {"Hf": 29, "O": 66, "Zr": 4}, "structure": {"method": "A learned potential's quench, last relaxed in r²SCAN+rVV10 by our DFT code.", "cubic_cell_side_angstrom": 10.6, "positions_angstrom": {"Hf": [[6.09, 10.17, 0.78], [10.48, 1.05, 7.38], [1.22, 9.06, 4.99], [7.88, 2.78, 2.19], [5.2, 7.05, 9.57], [4.02, 6.28, 1.94], [5.56, 9.27, 6.85], [0.47, 6.77, 7.94], [5.12, 2.63, 0.25], [9.73, 3.51, 9.87], [1.06, 8.2, 1.77], [3.67, 6.53, 6.62], [8.03, 3.51, 5.23], [10.57, 1.32, 4.17], [7.66, 5.69, 0.75], [8.58, 8.88, 2.84], [4.18, 8.65, 4.04], [3.34, 1.03, 6.55], [9.71, 0.2, 10.58], [3.31, 3.62, 3.65], [2.17, 2.21, 9.54], [5.06, 3.67, 7.05], [2.93, 9.48, 9.3], [2.47, 0.68, 1.79], [8.14, 8.75, 8.71], [6.95, 1.68, 8.25], [9.74, 6.63, 5.0], [5.42, 1.02, 3.64], [1.58, 3.91, 6.49]], "O": [[2.84, 7.76, 2.73], [10.32, 5.61, 3.51], [5.34, 5.61, 7.95], [6.82, 9.71, 2.56], [3.5, 4.6, 5.88], [8.03, 7.66, 4.41], [1.89, 0.47, 8.2], [0.86, 6.4, 1.05], [10.57, 8.15, 3.61], [9.07, 7.09, 7.99], [1.44, 10.23, 3.24], [4.72, 5.02, 3.36], [5.65, 3.15, 8.96], [8.27, 7.23, 1.74], [6.03, 4.46, 5.45], [2.65, 7.49, 5.26], [4.91, 8.94, 10.27], [7.56, 4.72, 3.27], [0.95, 0.97, 0.11], [6.62, 3.78, 0.98], [1.32, 2.16, 2.73], [4.0, 7.97, 8.03], [7.83, 9.68, 10.48], [8.15, 4.7, 9.47], [7.42, 3.53, 7.24], [8.98, 1.77, 8.8], [1.48, 8.18, 8.89], [5.64, 6.06, 0.74], [9.23, 0.25, 3.29], [9.38, 2.09, 5.95], [3.18, 2.81, 7.67], [9.52, 3.02, 3.55], [8.16, 5.57, 5.82], [9.81, 9.99, 8.66], [2.28, 5.63, 7.94], [2.53, 4.78, 2.04], [6.25, 1.42, 1.76], [3.97, 1.99, 4.75], [0.59, 2.89, 8.28], [3.57, 1.01, 10.5], [1.51, 4.0, 4.45], [1.42, 1.87, 5.98], [8.98, 1.9, 0.72], [5.55, 10.06, 4.98], [0.2, 7.85, 6.22], [7.27, 7.02, 9.78], [6.2, 1.04, 9.97], [0.03, 10.43, 5.75], [10.04, 9.28, 1.22], [9.25, 4.33, 1.2], [3.96, 2.27, 2.21], [0.1, 5.27, 6.42], [5.19, 7.5, 5.58], [0.09, 5.34, 9.34], [0.95, 3.5, 0.26], [3.01, 9.95, 5.44], [5.51, 1.72, 6.74], [5.38, 7.43, 3.01], [7.0, 2.21, 4.07], [3.4, 3.71, 10.23], [6.65, 7.79, 7.67], [4.2, 10.25, 2.59], [4.29, 10.4, 7.9], [7.18, 10.26, 7.64], [2.26, 9.43, 0.67], [3.41, 6.65, 10.53]], "Zr": [[1.93, 5.29, 10.3], [6.48, 6.07, 4.23], [7.53, 5.69, 7.84], [0.43, 4.2, 2.44]]}}, "density": {"method": "The volume that VASP's r²SCAN+rVV10 gave after the learned potential's quench.", "known_error": "It was 4% from the measured density (root mean square) in 45 oxide glasses and dense films.", "g_per_cm3": 9.2}, "thermal_conductivity": {"method": "Calculated by the harmonic theory of Allen and Feldman, in r²SCAN+rVV10 without spin, by our plane-wave PAW DFT code. That relaxed the cell's atoms again at its volume, to 0.003 eV/Å, and found its force constants by perturbation theory, at 500 eV and Γ. They were interpolated to 4×4×4 wavevectors, with the long-ranged forces of the Born charges. A mode's diffusivity sums its couplings to the others by the heat flux, and we gave that sum's delta function a Gaussian's standard deviation of 1.1 meV, which is four spacings of the lower half of the modes. The modes have Bose–Einstein statistics, and the structure is frozen at every temperature. Anharmonicity, the long free paths of sound waves, any electrons' heat and a film's interfaces are left out.", "known_error": "It usually reads low, and it failed its check on films. For about 55 bulk oxide glasses at room temperature, it gave a median 0.8 of the measured value, and 0.65 to 1.1 for eight in ten. About a quarter of those were measured as diffusivities, which we multiplied by our own heat capacities. For 19 oxide and nitride films the median was 0.8 too, but that range was 0.5 to 1.6, and it predicted the changes between one laboratory's films no better than assuming none. In–Zn and In–Ga–Zn oxides read 0.45 to 0.75, and no oxide of Hf or Zr could be checked. Other temperatures are nearly unchecked, and the cold values can be much lower still, as Si₃N₄'s was at 100 K.", "at_300_k_w_per_m_k": 0.948, "along_x_y_and_z_at_300_k_w_per_m_k": [0.936, 0.987, 0.921], "by_temperature_w_per_m_k": {"100 K": 0.464, "150 K": 0.643, "200 K": 0.779, "250 K": 0.877, "300 K": 0.948, "400 K": 1.04, "500 K": 1.09, "600 K": 1.11}}, "dielectric_response": {"method": "Perturbation theory in r²SCAN+rVV10 by our DFT code, on a shifted 2×2×2 mesh, with the ions' part from the harmonic modes at Γ. One soft mode can dominate that part in a cell.", "known_error": "These weren't themselves checked against measurements. In 356 oxide cells both constants were a median 2% above those of a method in VASP, whose static constant erred by about 25% against measured oxides. That one was 1.6 to 1.8 times too high for five of nine films with much La or Zr, and only 0.4 to 0.6 of the four highest measured constants, those of Nb₂O₅, SrTa₂O₆, LaLuO₃ and a bismuth borate.", "electronic_dielectric_constant": 4.55, "static_dielectric_constant": 22.9, "mean_born_charges_e": {"Hf": 5.03, "O": -2.53, "Zr": 5.26}}, "notes_on_the_results": {"remarks": ["1 of the 6 melts showed Bragg peaks at first, and ended amorphous only when cooled again, faster."]}, "run_times": ["r²SCAN+rVV10 relaxation, perturbation theory with a field and Allen–Feldman sums in our DFT code (99 atoms): 885 s on 16 vCPUs (AMD EPYC)."]}